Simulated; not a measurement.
{"step": "CH3CHCH2* → CH3CHCH* + H*", "face": "Al₃Ti(110)", "about": "Part of a network of reactions for the thermal atomic layer deposition of Al3Ti on itself. The slab was cut from the crystal at rev-vdW-DF2's lattice (a = 3.833, c = 8.610 Å), and is 8.1 Å thick, with its lowest 57% of atoms held and Al outermost. In rev-vdW-DF2 it had the lowest surface energy of 23 endings of 9 low-index faces that aren't polar, each in its smallest cell, at chemical potentials midway between those of the film's equilibria with its two neighbouring solids. In rev-vdW-DF2's tests of this slab with Cl, CO and an adatom, a finer k-mesh than the energies' moved an energy of adsorption by up to 0.03 eV (1.9%), a wider cell (where the site was the same) by 0.007 eV (0.5%), and more held layers by 0.07 eV (4.5%), where the percentages are of those energies' mean size.", "method": "Plane-wave PAW DFT in our DFT code. rev-vdW-DF2 made the structures and vibrations, from starts that learned potentials proposed, and r²SCAN+rVV10, optB88-vdW and RPBE are single points on those structures. optB88-vdW is close kin to rev-vdW-DF2, so their agreement shows little, and RPBE has no dispersion, so it binds large fragments too weakly. A star marks what is adsorbed. Each fragment is alone in its cell on a clean face, where a film that grows is crowded and rough. Energies are electronic, with no zero-point energy unless they say so. The slab is Al66Ti18, with its lowest 48 atoms held, in a cell of 1.40 nm² by 25 Å, with a dipole correction. Its k-mesh is 2×2 shifted for structures and 3×3 shifted for energies, which are extrapolated from a Gaussian smearing of 0.2 eV. Each energy had a search for lower electronic states. rev-vdW-DF2's also tested for a magnet, and the other methods have spin only where it found one. Wavenumbers are with the slab held still, so by the reduced mass the stretch of a bond to one of its atoms is too low, by up to about half where that atom is much the lighter. Reactants and products are each at their lowest found, and apart, from runs that aren't among those timed here. Free molecules and solids were relaxed in rev-vdW-DF2 too, in cells and meshes of their own, and each method has one cutoff for them and the slab. Atoms count as bonded within 1.22 times the sum of their covalent radii plus 0.1 Å, and hollows of different stacking aren't told apart.", "search": "The learned potential PET-MAD began 18 scans and 40 guesses with the bonds half made, and refined the lowest, which it also tried at 24 other places. Another learned potential climbed from 32 copies of the lowest tops. DFT tried 4 of the lowest paths, and a lower one may exist. Moves between sites and conformers are taken to be faster than the step. One calculator jumped between all these structures, which is the likely cause of any warning on its trajectory's energy.", "known_errors": ["Against 15 barriers of small molecules on Ru, Rh, Ir and NiAl, derived from measurements (three are those of functionals that match molecular beams, one of them RPBE), the mean absolute error was 0.41 eV (46% of the mean size) in rev-vdW-DF2, 0.50 (55%) in r²SCAN+rVV10, 0.35 (39%) in optB88-vdW and 0.16 (18%) in RPBE. On average rev-vdW-DF2 put the 7 from the gas 0.56 eV (77%) too low, the 5 splittings on the surface 0.29 eV (31%) too low and the 3 recombinations 0.28 eV (22%) too high. In rev-vdW-DF2, 29 differences between them of over 0.2 eV (0.87 on average) were 58% off, and 86% had the right sign. So rev-vdW-DF2 missed our pass mark (0.2 eV and 25%, with differences under 50% off and 85% right in sign). RPBE met it. Trends between faces are barely tested. No measured case had a halogen, a precursor or a large ligand, or was on Mo or a silicide.", "A random 162 steps were searched again on PET-MAD alone, about three times as hard and from another seed. In rev-vdW-DF2 its top was over 0.1 eV lower (about 14% of a typical barrier) in 24, and that much higher in 11. Only 10 of the lower ones were converged saddles that lead to the products, and those were at most 0.5 eV lower.", "As a test of the program alone, VASP made r²SCAN+rVV10 single points on the same structures for 1099 steps of smaller fragments without spin. Its barriers differed from our DFT code's by a mean 0.004 eV (0.6% of their mean size), and by at most 0.03."], "outcome": "The top is a saddle that was converged on DFT's forces, with a negative curvature along its mode. DFT relaxations from its two sides gave the structures before and after it. Those could stop at 0.05 eV/Å, so either may be a shelf and no true minimum.", "top_above_the_reactants_eV": {"rev-vdW-DF2": 0.85, "r²SCAN+rVV10": 0.86, "optB88-vdW": 0.88, "RPBE": 0.8, "range": "0.08 eV, 9% of their mean size (0.03 eV without RPBE)"}, "top_above_the_free_molecule_eV": {"rev-vdW-DF2": 0.44, "r²SCAN+rVV10": 0.43, "optB88-vdW": 0.43, "RPBE": 1.18, "range": "0.75 eV, 121% of their mean size (0.01 eV without RPBE)", "signs": "agree"}, "reaction_energy_eV": {"rev-vdW-DF2": 0.07, "r²SCAN+rVV10": 0.01, "optB88-vdW": 0.11, "RPBE": 0.19, "range": "0.18 eV, of values near zero (0.10 eV without RPBE)", "signs": "too near zero to tell"}, "rates": {"about": "By transition-state theory, at kT/h over the highest in free energy of the top and the two sides, with no tunnelling, diffusion or count of equivalent paths. Where two fragments meet, a constant is per site, and is to be multiplied by both coverages. The adsorbate's atoms vibrate harmonically on a rigid slab, with imaginary modes and those under 50 cm⁻¹ raised to that, which understates the entropy of what is loosely bound.", "°C": [200, 300, 400], "forward": {"rev-vdW-DF2_zero_point_change_to_the_top_eV": -0.15, "rev-vdW-DF2_prefactor_over_the_top_at_300_°C_per_s": "1.3e+13", "log10_rate_constant_per_s": {"rev-vdW-DF2": [5.6, 7.0, 7.9], "r²SCAN+rVV10": [5.5, 6.9, 7.9], "optB88-vdW": [5.3, 6.7, 7.7], "RPBE": [6.1, 7.4, 8.3], "range": [0.8, 0.7, 0.6], "range_without_RPBE": [0.3, 0.3, 0.2]}}, "backward": {"rev-vdW-DF2_zero_point_change_to_the_top_eV": -0.02, "rev-vdW-DF2_prefactor_over_the_top_at_300_°C_per_s": "7.6e+12", "log10_rate_constant_per_s": {"rev-vdW-DF2": [4.7, 6.2, 7.2], "r²SCAN+rVV10": [4.1, 5.6, 6.8], "optB88-vdW": [4.9, 6.3, 7.3], "RPBE": [6.6, 7.8, 8.6], "range": [2.5, 2.2, 1.8], "range_without_RPBE": [0.8, 0.7, 0.5]}}, "from_the_gas": {"about": "Of an ideal gas that is trapped at every collision, and then either leaves or takes this step, on 15 sites a nm².", "collisions_per_site_and_s_at_10_Pa": [12000.0, 11000.0, 10000.0], "log10_chance_per_collision": {"rev-vdW-DF2": [-7.8, -7.2, -6.6], "r²SCAN+rVV10": [-7.8, -7.1, -6.6], "optB88-vdW": [-7.8, -7.1, -6.6], "RPBE": [-15.7, -13.7, -12.2], "range": [7.9, 6.6, 5.6], "range_without_RPBE": [0.0, 0.1, 0.0]}}}, "in_rev-vdW-DF2": {"apart": {"CH3CHCH2*": "C to 1 Al (×2)", "CH3CHCH*": "C to 2 Al and 1 Ti; H to 1 Ti; C to 1 Al", "H*": "H to 2 Al and 1 Ti"}, "along_the_path": {"before": {"eV_against_the_top_on_the_structures_mesh": -0.84, "parting_C1–H2_Å": 1.13, "bonded": "C to 1 Al (×2)"}, "top": {"eV_against_the_top_on_the_structures_mesh": 0.0, "parting_C1–H2_Å": 1.53, "bonded": "C to 2 Al; H to 1 Al and 1 Ti; C to 1 Al"}, "after": {"eV_against_the_top_on_the_structures_mesh": -0.71, "parting_C1–H2_Å": 2.78, "bonded": "C to 2 Al; H to 2 Al and 1 Ti; C to 1 Al"}}, "at_the_top": {"bonds_to_the_slab_Å": {"C1–Al(s)": [2.0, 2.39], "H2–Ti(s)": [1.93], "H2–Al(s)": [2.01], "C4–Al(s)": [2.09]}, "own_bonds_Å": {"C1–H3": 1.1, "C1–C4": 1.44, "C4–H5": 1.1, "C4–C6": 1.52, "C6–H7": 1.1, "C6–H8": 1.1, "C6–H9": 1.1}, "bader_charge_e": -1.51, "bader_charges_e": {"C1": -0.71, "H2": -0.41, "H3": 0.04, "C4": -0.45, "H5": 0.01, "C6": 0.03, "H7": -0.0, "H8": -0.01, "H9": -0.01}, "work_function_eV": {"clean": 4.3, "with_it": 4.16}, "d_band_centre_of_the_bonded_atoms_when_clean_eV": 1.23, "largest_move_of_a_slab_atom_Å": 0.24, "wavenumbers_cm-1": "739i 69 129 170 223 225 292 431 545 562 762 913 978 992 1010 1126 1163 1282 1353 1357 1432 1445 2911 2951 2960 2969 2993", "structure_Å": "C1 0.00 0.00 1.60; H2 0.51 -0.92 0.50; H3 -0.28 -0.92 2.14; C4 1.13 0.74 2.10; H5 0.99 1.84 2.10; C6 2.00 0.19 3.21; H7 1.47 0.21 4.18; H8 2.28 -0.85 3.00; H9 2.93 0.77 3.32; Al(s) 1.80 0.57 0.13; Al(s) -1.20 0.63 0.14; Ti(s) 0.34 -1.64 -1.29"}}, "notes": ["In RPBE the reactant lies above the free molecule at this structure, so that method's rates here mean little.", "No barrier was sought between the gas and its adsorbed state."], "run_times": ["a search for a fragment's poses with the learned potential PET-MAD (93 atoms): 387 s on 16 vCPUs (Intel Xeon).", "a search for a step's saddles with the learned potential PET-MAD (93 atoms): 1,379 s on 16 vCPUs (AMD EPYC).", "rev-vdW-DF2 search for a saddle and its ends in our DFT code, with the learned potential PET-MAD choosing the steps, 2 runs (93 atoms): 318 to 457 s each on 16 vCPUs (AMD EPYC).", "rev-vdW-DF2 relaxation of a slab in our DFT code (84 atoms): 22 s on 16 vCPUs (AMD EPYC).", "rev-vdW-DF2 single point on a slab in our DFT code, with a search for lower electronic states, 3 runs (84 to 93 atoms): 16 to 228 s each on 16 vCPUs (AMD EPYC).", "r²SCAN+rVV10 single point on a slab in our DFT code, with a search for lower electronic states, 2 runs (84 to 93 atoms): 87 to 185 s each on 16 vCPUs (AMD EPYC, Intel Xeon).", "optB88-vdW single point on a slab in our DFT code, with a search for lower electronic states, 2 runs (84 to 93 atoms): 23 to 36 s each on 16 vCPUs (AMD EPYC).", "RPBE single point on a slab in our DFT code, with a search for lower electronic states, 2 runs (84 to 93 atoms): 21 to 66 s each on 16 vCPUs (AMD EPYC, Intel Xeon).", "searches for saddles and their ends with a learned potential, and not DFT (93 atoms): 13 s on one shared H100.", "rev-vdW-DF2 force constants of an adsorbate by finite differences in our DFT code, 2 runs (93 atoms): 250 to 771 s each on 16 vCPUs (AMD EPYC)."]}